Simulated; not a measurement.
{"formula": "SnMoO4", "space_group": "Cmmm", "property": "magnetic ground state among collinear orders", "method": {"name": "r²SCAN", "program": "dft", "known_error": "On oxides and halides that come out as metals without a U in our tests, it told rightly whether a magnet has a net moment or is an antiferromagnet in 25 of 44, and gave moments to 32 of 38 that have no magnetic order. Its competing phases and elements may have used one too. Put on one zero, their energies agreed within 0.13 meV per atom in nine of ten, but about one magnetic run in fifty ended in another state."}, "notes": ["The moments are spins alone, and a site's is that within a sphere whose radius is about 0.4 of its atom's shortest bond. That holds only a third to three quarters of a 4d or 5d ion's spin.", "The values with spin–orbit coupling rest on a further run, with no atom moved and the spins started along c. All the others leave it out.", "The polarisation is averaged over about 0.1 eV.", "Without a U, r²SCAN can turn an insulating oxide or halide with moments into a metal.", "r²SCAN can give a metal moments that are too large, or that the real one lacks, and can choose the wrong order."], "caution": "Some of these results are doubtful; see the notes after them.", "values": {"magnetic_order": "ferromagnetic", "kind_of_order_is_decided_in_this_method": false, "net_moment_μB_per_formula_unit": 2.0, "magnetisation_T": 0.33, "site_moments_μB": {"Mo": 1.16}, "spin_polarisation_at_fermi_level_percent": 100, "whole_band_gap_of_the_insulating_spin_eV": 2.82, "with_spin_orbit": {"sizes_of_spin_moments_μB": {"Mo": 1.15}, "net_spin_moment_μB_per_formula_unit": 2.0}, "without_it_on_the_same_k_points": {"sizes_of_spin_moments_μB": {"Mo": 1.16}, "net_spin_moment_μB_per_formula_unit": 2.0}, "list_of_orders": [{"order": "parallel spins", "energy_meV_per_magnetic_atom": 0}, {"order": "spins opposed in none of the Mo–Mo pairs at 3.20 Å and half at 4.71 Å", "energy_meV_per_magnetic_atom": 4.6}, {"order": "spins opposed in none of the Mo–Mo pairs at 3.20 Å and 3/4 at 4.71 Å", "energy_meV_per_magnetic_atom": 9.1}, {"order": "spins opposed in none of the Mo–Mo pairs at 3.20 Å and all at 4.71 Å", "energy_meV_per_magnetic_atom": 13.0}, {"order": "spins opposed in all of the Mo–Mo pairs at 3.20 Å and half at 4.71 Å", "energy_meV_per_magnetic_atom": 88}]}, "structure": {"cell": {"a": 6.681, "b": 6.648, "c": 3.196}, "sites": [["Sn", "2a", 0, 0, 0], ["Mo", "2c", 0.5, 0, 0.5], ["O", "4h", 0.1971, 0, 0.5], ["O", "4i", 0, 0.3108, 0]], "relaxed_in": "r²SCAN", "starting_structure": "a calculated one from the Alexandria database"}, "ground_state": {"method": "r²SCAN", "program": "dft", "energy_above_hull_meV_per_atom": 98}, "notes_on_the_results": {"notes": ["By their coarse meshes of k-points, the list's energies can be several meV off.", "Learned potentials relaxed some other structures of this formula and put them higher, and DFT didn't calculate them, so one may still be lower.", "The magnetic order is undecided, since the lowest states are too close to rank with confidence. The values are for one of them.", "This is the lowest state found from ten collinear starts. The list's distances and energies, per Mo, are from rougher runs with fewer k-points, on the structure relaxed from parallel spins. The list leaves out further states, from +56 up.", "It is a half-metal, with its gap in the minority spin."]}}